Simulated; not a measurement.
{"formula": "CaVO3", "space_group": "P-1", "property": "surface energy and band edges", "of": {"face": "(0 1 0)", "termination": "O, with VO at 0.63 Å beneath it as cut"}, "method": {"name": "r²SCAN+U (U = 1 eV on V) on a slab, with HSE06 for the band edges that are marked so", "program": "dft", "known_error": "Magnets with a gap are untested, and on ten faces of other crystals ionisation energies were on average 0.8 eV too low in r²SCAN and 0.4 eV off in HSE06, and up to 1.7 and 1.1 too low. No slab in those tests had a U."}, "notes": ["The slab was started in the crystal's magnetic order, and no other was tried at the face.", "The band edges are the crystal's own, and leave out the face's states in the gap.", "The moments are sizes, for each element's outermost atoms, however deep those lie. Each is within a sphere whose radius is about 0.4 of its atom's shortest bond, so a change in that bond at the face changes the value by that alone.", "The cut breaks 14.7 V–O (1.98 to 2.22 Å) and 7.4 Ca–O (2.44 Å) bonds per nm², for the two new faces together.", "In the slab's middle, the orbitals that have a U started from the crystal's own filling. Near its faces they went on from a thinner slab's, which had started from that too. The free atoms were slightly shaken. The outer ions' other fillings weren't searched, and one may lie lower.", "The slab is bare and stoichiometric. A learned potential (PET-OMat) chose its cut and starting positions, from which r²SCAN+U relaxed it, with its middle held. A reconstruction may have been missed.", "The remaining notes are on the crystal's structure and ground state.", "r²SCAN+U can choose the wrong magnetic order, or give one to a crystal that really has none.", "A U can give moments to a compound with one d electron that really has none, as it does the metal SrVO₃, and VO₂, whose ions really pair."], "caution": "Some of these results are doubtful; see the notes after them.", "values": {"surface_energy_J_per_m2": 0.89, "ionisation_energy_eV": 6.21, "electron_affinity_eV": 4.9, "ionisation_energy_hse06_eV": 7.42, "electron_affinity_hse06_eV": 4.53, "gap_at_face_eV": 1.0, "filled_surface_states_above_valence_top_eV": 0.32, "tensile_surface_stress_averaged_over_directions_N_per_m": -1.0, "outer_atoms_move_out_from_slab_middle_A": {"O": 0.3}, "moment_within_spheres_of_topmost_atoms_μB": {"V": 0.65}, "their_moment_within_spheres_in_the_crystal_μB": {"V": 0.78}}, "structure": {"cell": {"a": 5.181, "b": 5.254, "c": 5.745, "alpha": 62.97, "beta": 65.97, "gamma": 61.8}, "sites": [["Ca", "2i", 0.1436, 0.1322, 0.0939], ["V", "2i", 0.3544, 0.3322, 0.4599], ["O", "2i", 0.0826, 0.4678, 0.2763], ["O", "2i", 0.3088, 0.9367, 0.7155], ["O", "2i", 0.4925, 0.6859, 0.274]], "relaxed_in": "r²SCAN+U (U = 1 eV on V)", "starting_structure": "a calculated one from the Alexandria database", "slab": {"atoms": 50, "thickness_A": 21.9, "surface_cell": {"a": 5.18, "b": 5.74, "gamma": 114.0}}}, "ground_state": {"method": "r²SCAN+U", "program": "dft", "energy_above_hull_meV_per_atom": 65, "magnetic_order": "ferromagnetic", "kind_of_order_is_decided_in_this_method": false}, "notes_on_the_results": {"notes": ["In HSE06 the crystal and the slab may have their open shells in different states, so its band edges are less sure.", "Another cut of this face gives 0.98 J/m².", "The remaining notes are on the crystal's structure and ground state.", "The crystal lies 65 meV per atom above another structure of this formula, one from the Materials Project in space group P2_1/c.", "The magnetic order is undecided, since the lowest states are too close to rank with confidence.", "The gap depends on the order: in r²SCAN+U and on the same k-points, another state, with opposed spins and no net moment, has a gap that is 0.12 eV wider."]}, "run_times": {"this_property": ["The learned potential PET-OMat, first guess at the structure, which DFT may not use (10 atoms): 7 s on 4 vCPUs (AMD EPYC).", "The learned potential PET-OMat, screening and relaxations of candidate slabs, 3 runs (at most 96 atoms): from 65 s (1 face) to 7.5 min (14 faces) on 16 vCPUs, summing to 11 min.", "r²SCAN+U relaxation in a fixed cell, 11 runs (spin-polarised): from 17 s (10 atoms, 80 k-points, 6 steps) to 2.0 min (50 atoms, 12 k-points, cell with vacuum, 9 steps) on 16 vCPUs (AMD EPYC), summing to 11 min.", "r²SCAN+U single point, 3 runs (10 atoms, spin-polarised): from 12 s (80 k-points) to 15 s (112 k-points) on 4 vCPUs (AMD EPYC), summing to 41 s.", "r²SCAN+U single point, 12 runs (spin-polarised, cell with vacuum): from 17 s (30 atoms, 9 k-points) to 48 s (50 atoms, 16 k-points) on 16 vCPUs (AMD EPYC), summing to 6.0 min.", "r²SCAN+U single point with band energies, 4 runs (50 atoms, 16 k-points, bands at 38 k-points, spin-polarised, cell with vacuum): 2.2 to 3.0 min each on 16 vCPUs (AMD EPYC), summing to 9.9 min.", "r²SCAN+U single point with band energies (10 atoms, 4×4×4 k-mesh, bands at 1 k-point, spin-polarised): 12 s on 4 vCPUs (AMD EPYC).", "HSE06 single point with band energies (10 atoms, 4×4×4 k-mesh, bands at 3 k-points, spin-polarised): 39 s on 16 vCPUs (AMD EPYC).", "HSE06 single point, 4 runs (30 atoms, 9 k-points, spin-polarised, cell with vacuum): 11 to 18 min each on 16 vCPUs, summing to 57 min.", "Together these used 26 vCPU-hours.", "These runs were for 4 cuts of its faces together."]}}